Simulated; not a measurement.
{"formula": "Zr4SnSiC2", "space_group": "P-6m2", "property": "electric field gradients and quadrupole couplings", "method": {"name": "r²SCAN", "program": "dft", "known_error": "In our tests on 74 crystals, 83 quadrupole couplings of various elements lay typically 10% from the measured ones, and within 25% four times in five, though small ones can be far off."}, "notes": ["The gradients are for atoms at rest. Vzz is the tensor's principal value of largest size. A coupling is the size of eQVzz/h, for the isotope's tabulated quadrupole moment Q (Stone, IAEA, INDC(NDS)-0833, 2021). A site's number counts its element's sites in the structure's order.", "Spin–orbit coupling is left out, which can move the gradients at and beside Sn. In our tests it moved some heavy elements' by next to nothing, and Bi's in Bi₂Se₃ by over half."], "caution": "Some of these results are doubtful; see the notes after them.", "values": {"sites": {"Zr1": {"Vzz_1e21_V_per_m2": 0.75, "asymmetry": 0.0, "Vzz_axis": "along c", "isotope": "91Zr", "quadrupole_coupling_size_MHz": 3.18, "highest_NQR_line_MHz": 0.953}, "Zr2": {"Vzz_1e21_V_per_m2": 3.52, "asymmetry": 0.0, "Vzz_axis": "along c", "isotope": "91Zr", "quadrupole_coupling_size_MHz": 15.0, "highest_NQR_line_MHz": 4.49}, "Sn": {"Vzz_1e21_V_per_m2": -31.9, "asymmetry": 0.0}, "Si": {"Vzz_1e21_V_per_m2": -8.33, "asymmetry": 0.0}, "C": {"Vzz_1e21_V_per_m2": 0.13, "asymmetry": 0.0}}}, "structure": {"cell": {"a": 3.352, "c": 14.093}, "sites": [["Zr", "2g", 0, 0, 0.3524], ["Zr", "2h", "1/3", "2/3", 0.1723], ["Sn", "1a", 0, 0, 0], ["Si", "1d", "1/3", "2/3", 0.5], ["C", "2i", "2/3", "1/3", 0.2611]], "relaxed_in": "r²SCAN", "starting_structure": "a calculated one from the Open Quantum Materials Database"}, "ground_state": {"method": "r²SCAN", "program": "dft", "energy_above_hull_meV_per_atom": 101, "magnetic_order": "none"}, "notes_on_the_results": {"notes": ["At Sn, Si and C, a coarser mesh of k-points may change the gradient by up to a quarter, or by 0.04 × 10²¹ V/m² where it is small."]}, "run_times": {"this_property": ["r²SCAN single point with electric field gradients (8 atoms, 3,456 k-points): 18 s on 16 vCPUs (Intel Xeon).", "r²SCAN single point with electric field gradients (8 atoms, 1,805 k-points): 31 s on 4 vCPUs (Intel Xeon).", "Together these used 6.9 vCPU-minutes."]}}